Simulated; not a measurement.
{"formula": "LaRhPdIn", "space_group": "P-3m1", "property": "optical response and colour of a metal", "method": {"name": "r²SCAN", "program": "dft", "known_error": "In our tests on 21 metals, its reflectance near 633 nm missed the measured one by 4 percentage points in the median, but by 19 to 28 in copper, TiN and AuAl₂, and in an earlier test by 38 in VN."}, "notes": ["The spectrum is that of independent particles, without local fields or spin–orbit coupling. The free electrons' damping isn't calculated, but taken as 0.1 eV. The transitions between bands are smeared by 0.1 eV, and their lifetimes, which would smooth peaks and dips, are left out.", "A reflectance is a flat surface's at normal incidence, and the colour is that of its mirror reflection in daylight. They and ε are means over polarisations. The film is free-standing and has that mean ε, and the sunlight is AM1.5G. The sphere is far smaller than the wavelength, and a value for a range is a mean over photon energy.", "r²SCAN misplaces the f levels of La, so the transitions from or to them are unreliable.", "The lowest plasmon is taken as the first energy at which ε₁ rises through zero with an ε₂ under 2, or under 5 if that zero is sharp. The strongest peak of energy loss can lie far higher. Over 8 eV ε₁ often grazes zero, so the plasmon can be many eV wide, and another zero could have counted. Its energy hasn't been tested against measurement."], "values": {"unscreened_plasma_energy_of_free_electrons_eV": 4.12, "least_unscreened_plasma_energy_over_polarisations_eV": 3.15, "polarisation_of_plasmon_and_onset": "across c", "lowest_plasmon_eV": 11.06, "interband_onset_eV": null, "reflectance_percent": {"450 nm": 48, "550 nm": 48, "633 nm": 53, "650 nm": 54}, "permittivity_at_633_nm": {"ε1": -2.4, "ε2": 13}, "interband_ε2": {"0.5 eV": 80, "0.75 eV": 40, "1 eV": 31, "1.25 eV": 23, "1.5 eV": 18, "2 eV": 12, "3 eV": 11, "5 eV": 6.8}, "plasmonic_quality_−ε1/ε2_at_633_nm": 0.18, "colour_CIELAB": {"L*": 75, "a*": 1, "b*": 1, "C*": 1}, "sunlight_absorbed_by_an_opaque_piece_percent": 41, "daylight_through_a_10_nm_film_percent": 32, "width_of_hyperbolic_range_eV": 0.0, "absorption_of_a_small_sphere_in_water_um2_per_um3": {"400 to 700 nm": 20, "700 to 1350 nm": 6.0}, "mean_interband_ε2_from_800_to_2500_nm": 34}, "structure": {"cell": {"a": 4.613, "c": 9.381}, "sites": [["La", "2d", "1/3", "2/3", 0.2379], ["Rh", "2d", "1/3", "2/3", 0.9264], ["Pd", "2d", "1/3", "2/3", 0.5725], ["In", "1a", 0, 0, 0], ["In", "1b", 0, 0, 0.5]], "relaxed_in": "r²SCAN", "starting_structure": "a calculated one from the Open Quantum Materials Database"}, "ground_state": {"method": "r²SCAN", "program": "dft", "energy_above_hull_meV_per_atom": 30, "magnetic_order": "none"}, "notes_on_the_results": {"notes": ["The free electrons' plasma energy is 4.12 eV (4.5 across c and 3.2 along c). The plasmon is given for light polarised across c, where the crystal conducts best. That polarisation's ε₁ first rises through zero at 3.59 eV, but with an ε₂ of 7.6 that is too damped to count as a plasmon. The lowest zero that is sharp, or has little loss, is the plasmon at 11.06 eV.", "Up to 8 eV, the mean ε₂ of the transitions between bands has a local peak of 9.4 at 4.1 eV. For light polarised across c, the ε₂ of the transitions between bands is already over 1 at 0.3 eV, the lowest energy that is looked at, so no onset is given. A clear window, in which it stays under 1 just above the plasmon, is looked for only where the plasmon lies under 5 eV.", "At 633 nm, by axis, ε is −5.0 + 11i across c and 2.8 + 16i along c. Depending on the polarisation, it reflects 55% across c and 47% along c, a contrast of 8 points.", "The absorption of a small sphere of it in water has no strong, clear peak between 0.5 and 5 eV, but rises to 71 μm² per μm³ by 5 eV. The sphere's plasmon needs ε₁ near −3.5 and a small ε₂.", "From 1.57 eV to 2.38 eV, ε₁ is negative for one polarisation and positive for another, and that is the widest of several such stretches. But to count as hyperbolic it has to be larger in size than ε₂ in both, and no such range is 0.05 eV wide. Within that stretch it comes nearest at 2.04 eV, where ε is −3.4 + 11i across c and 3.8 + 16i along c."]}, "run_times": {"this_property": ["r²SCAN single point with independent-particle optics (8 atoms, 450 k-points, 155 bands, k·p interpolation between the k-points): 2.1 min on 4 vCPUs (AMD EPYC)."]}}